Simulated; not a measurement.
{"formula": "CaLa3Pt2", "space_group": "Pmc2_1", "property": "relaxed structure and formation energy", "method": {"name": "r²SCAN", "program": "our DFT code", "known_error": "On alloys and other crystals with few anions or none in our tests, it missed measured formation enthalpies by 0.05 eV per atom and volumes by 1.5% on average. Its competing phases and elements may have used any of our builds. Put on one zero, their energies agreed within 0.13 meV per atom in nine of ten, but about one magnetic run in fifty ended in another state."}, "notes": ["A learned potential took the relaxation's first steps, and DFT finished it. No distortion of lower symmetry was looked for, except any that an order of spins or orbitals brings, so the crystal may be unstable against one.", "The values with spin–orbit coupling rest on a further run, with no atom moved. All the others leave it out. In our tests on six compounds, our DFT code and VASP differed by 0.01 eV per atom on average in the coupling's effect on the formation energy.", "The hull is built from a list of measured and predicted phases of these elements, in the same method. Most of those were relaxed by a learned potential and then loosely by DFT, which in a few left the potential's cell as it was.", "In our tests the cohesive energies of 22 transition metals missed by 0.4 eV per atom on average, and a compound carries its elements' errors in proportion.", "The states at the Fermi level are averaged over about 0.1 eV.", "A label such as La1 counts that element's sites, in the structure's order.", "The formation energy is relative to fcc Ca, double hcp La and fcc Pt.", "Our list of phases has no other structure of this formula, so none was compared."], "structure": {"cell": {"a": 4.999, "b": 9.147, "c": 7.505}, "sites": [["Ca", "2a", 0, 0.0863, 0], ["La", "2a", 0, 0.3373, 0.3607], ["La", "2b", 0.5, 0.1573, 0.6505], ["La", "2b", 0.5, 0.4102, 0.0027], ["Pt", "2a", 0, 0.3394, 0.753], ["Pt", "2b", 0.5, 0.1687, 0.2517]], "relaxed_in": "r²SCAN", "before_relaxation": {"source": "a calculated one from the Alexandria database", "space_group": "Pmc2_1", "cell": {"a": 4.989, "b": 9.159, "c": 7.545}, "sites": [["Ca", "2a", 0, 0.0841, 0], ["La", "2a", 0, 0.3359, 0.3619], ["La", "2b", 0.5, 0.1602, 0.6544], ["La", "2b", 0.5, 0.4107, 0.0082], ["Pt", "2a", 0, 0.3421, 0.7568], ["Pt", "2b", 0.5, 0.1646, 0.2562]]}}, "values": {"formation_energy_eV_per_atom": -0.874, "energy_above_hull_meV_per_atom": 27, "cohesive_energy_eV_per_atom": 5.08, "band_gap_eV": 0.0, "states_at_fermi_level_per_eV_per_atom": 0.87, "unenhanced_sommerfeld_coefficient_mJ_per_K2_per_mol_of_atoms": 2.04, "density_g_per_cm3": 8.2, "volume_Å3_per_atom": 28.6, "magnetic_order": "none", "formation_energy_with_spin_orbit_eV_per_atom": -0.86, "band_gap_with_spin_orbit_eV": 0.0, "states_at_fermi_level_with_spin_orbit_per_eV_per_atom": 0.87, "dimensions_of_bonding": 3, "is_polar": true, "nearest_neighbours_Å": {"La–Pt": 2.89, "Ca–Pt": 2.97}, "neighbours": {"Ca": "3 Pt (1 at 2.97 and 2 at 3.22 Å) and 5 La (2 at 3.53, 1 at 3.55 and 2 at 3.68 Å)", "La1": "4 Pt (1 at 2.94, 2 at 3.05 and 1 at 3.07 Å), 1 Ca at 3.55 Å and 6 La (2 at 3.57, 2 at 3.70 and 2 at 3.73 Å)", "La2": "4 Pt (1 at 2.99, 1 at 3.08 and 2 at 3.10 Å), 3 La (1 at 3.51 and 2 at 3.70 Å) and 4 Ca (2 at 3.53 and 2 at 3.68 Å)", "La3": "3 Pt (1 at 2.89 and 2 at 3.19 Å) and 5 La (1 at 3.51, 2 at 3.57 and 2 at 3.73 Å)", "Pt1": "6 La at 2.94 to 3.19 Å and 1 Ca at 2.97 Å", "Pt2": "5 La at 2.89 to 3.08 Å and 2 Ca at 3.22 Å"}, "lowest_mixture_of_other_formulas": [{"formula": "La7Pt3", "space_group": "P6_3mc", "share_of_atoms": 0.417, "formation_energy_eV_per_atom": -0.844, "structure_is_from": "the Materials Project"}, {"formula": "La4Pt3", "space_group": "R-3c", "share_of_atoms": 0.292, "formation_energy_eV_per_atom": -1.126, "structure_is_from": "Alexandria"}, {"formula": "Ca4LaPt2", "space_group": "C2/c", "share_of_atoms": 0.292, "formation_energy_eV_per_atom": -0.759, "structure_is_from": "our own calculations"}], "energy_above_that_mixture_meV_per_atom": 27}, "notes_on_the_results": {"notes": ["No lower state came from starting with parallel or opposed spins."]}, "run_times": {"relaxation_and_ground_state": ["The learned potential PET-MAD, first guess at the structure, which DFT may not use (12 atoms): 11 s on 4 vCPUs (AMD EPYC).", "Our DFT code, r²SCAN single point, 11 runs (12 atoms): from 28 s (108 k-points, light settings) to 81 s (108 k-points, spin-polarised, light settings) on 4 vCPUs (AMD EPYC), summing to 12 min.", "Our DFT code, r²SCAN single point, 11 runs (12 atoms): from 18 s to 27 s (both of those: 108 k-points, spin-polarised, light settings) on 16 vCPUs (AMD EPYC), summing to 4.2 min.", "Our DFT code, r²SCAN relaxation (12 atoms, 120 k-points, 6 steps): 31 s on 16 vCPUs (AMD EPYC).", "Our DFT code, r²SCAN single point with band energies (12 atoms, 144 k-points, bands at 137 k-points): 44 s on 16 vCPUs (AMD EPYC).", "Our DFT code, r²SCAN single point with density of states (12 atoms, 64 k-points, 512-point k-mesh for the density of states): 27 s on 16 vCPUs (AMD EPYC).", "Our DFT code, r²SCAN+SOC single point with density of states (12 atoms, 64 k-points, 512-point k-mesh for the density of states): 1.9 min on 16 vCPUs (AMD EPYC).", "Together these used 2.9 vCPU-hours."]}}